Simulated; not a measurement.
{"formula": "C8H15ClN4O3", "space_group": "P-1", "property": "orbital make-up of the electronic states", "method": {"name": "r²SCAN+rVV10, with Löwdin's projections of the states", "program": "our DFT code", "known_error": "In our tests on 61 crystals, our DFT code and VASP agreed within 0.05 eV on a centre and 1 point on a share nine times in ten, but another choice of orbitals often changes a share by 10 to 60% of itself, and typically moves a centre by 0.1 eV, or by 0.3 for an early metal's d and 0.7 for a metal's p."}, "notes": ["Our DFT code projects the states on free atoms' orbitals, made orthogonal by Löwdin's method, and our own script averages over energy, so counts and shares are approximate.", "A shell's centre is the mean energy of the middle 80% of its filled states, over all its element's atoms, and its marks are the means around their 10% and 90% points. Its count includes its share of the bonds, so a formally empty shell has one too.", "Energies are from the valence-band top, and states are counted down to −12 eV. A shell may have gaps between its marks, so its centre is a mean and needn't be a level. Weight in a distant band can pull a mark far out, and the centre too.", "The shares of the highest filled and the lowest empty state are means over any states that are degenerate with them. Those within 0.3 eV can differ, since a flatter band nearby can outweigh that state.", "The rest of the states lies in shells that aren't named, such as most elements' outer s, or in no orbital, as between the atoms.", "The remaining notes are on the crystal's structure and ground state.", "In a crystal of molecules, the gap in r²SCAN+rVV10 was typically 35 to 45% narrower than by G₀W₀ in our tests."], "caution": "Some of these results are doubtful; see the notes after them.", "structure": {"cell": {"a": 6.334, "b": 8.875, "c": 11.027, "alpha": 114.14, "beta": 93.74, "gamma": 100.01}, "sites": [["C", "2i", 0.1387, 0.2047, 0.477], ["C", "2i", 0.2069, 0.3924, 0.555], ["C", "2i", 0.2108, 0.3824, 0.7784], ["C", "2i", 0.2301, 0.4747, 0.7024], ["C", "2i", 0.2731, 0.6517, 0.7731], ["C", "2i", 0.2738, 0.63, 0.9819], ["C", "2i", 0.2729, 0.5438, 0.3061], ["C", "2i", 0.2951, 0.7285, 0.9117], ["H", "2i", -0.0012, 0.1719, 0.4001], ["H", "2i", 0.0924, 0.1409, 0.5399], ["H", "2i", 0.0739, 0.0039, 0.1305], ["H", "2i", 0.1829, 0.2461, 0.7371], ["H", "2i", 0.2005, 0.1564, 0.0214], ["H", "2i", 0.2017, 0.3066, 0.3015], ["H", "2i", 0.2165, 0.3852, 0.9632], ["H", "2i", 0.2692, 0.1527, 0.4256], ["H", "2i", 0.2625, 0.1061, 0.8753], ["H", "2i", 0.2901, 0.7284, 0.7177], ["H", "2i", 0.2894, 0.6776, 0.09], ["H", "2i", 0.3186, 0.0623, 0.1948], ["H", "2i", 0.3272, 0.8649, 0.9664], ["H", "2i", 0.338, 0.7499, 0.4898], ["H", "2i", 0.376, 0.7931, 0.3512], ["O", "2i", 0.159, 0.1561, 0.9338], ["O", "2i", 0.2016, 0.0985, 0.1584], ["O", "2i", 0.2615, 0.4855, 0.1826], ["N", "2i", 0.2315, 0.4333, 0.3657], ["N", "2i", 0.2328, 0.4616, 0.9129], ["N", "2i", 0.2483, 0.4954, 0.4997], ["N", "2i", 0.3185, 0.7096, 0.3889], ["Cl", "2i", 0.4406, 0.0145, 0.7155]], "relaxed_in": "r²SCAN+rVV10", "starting_structure": "a measured one from the Crystallography Open Database"}, "values": {"filled_shells": {"C 2p": {"electrons_per_atom": 2.6, "centre_eV": -5.39, "lower_mark_eV": -9.2, "upper_mark_eV": -2.0}, "H 1s": {"electrons_per_atom": 0.5, "centre_eV": -6.6, "lower_mark_eV": -10.0, "upper_mark_eV": -3.8}, "O 2p": {"electrons_per_atom": 4.9, "centre_eV": -3.95, "lower_mark_eV": -8.0, "upper_mark_eV": -1.1}, "N 2p": {"electrons_per_atom": 3.5, "centre_eV": -5.59, "lower_mark_eV": -10.2, "upper_mark_eV": -0.9}, "Cl 3p": {"electrons_per_atom": 5.7, "centre_eV": -1.41, "lower_mark_eV": -2.1, "upper_mark_eV": -1.2}}, "shares_within_0.3_eV_of_the_valence_band_top_percent": {"N 2p": 48, "C 2p": 40, "O 2p": 7, "H 1s": 2, "Cl 3p": 1, "the rest": 1}, "shares_within_0.3_eV_of_the_conduction_band_bottom_percent": {"C 2p": 68, "N 2p": 25, "O 2p": 1, "H 1s": 1, "the rest": 4}, "shares_of_the_highest_filled_state_percent": {"N 2p": 43, "C 2p": 43, "O 2p": 9, "H 1s": 2, "Cl 3p": 1, "the rest": 1}, "shares_of_the_lowest_empty_state_percent": {"C 2p": 70, "N 2p": 25, "O 2p": 1, "the rest": 4}}, "ground_state": {"method": "r²SCAN+rVV10", "program": "our DFT code", "energy_above_hull_meV_per_atom": 162, "magnetic_order": "none"}, "notes_on_the_results": {"notes": ["What a shell has below the lowest energy that is counted, as in the 2s bands of N, O and F, is left out, so its count can be short. That limit may run through a band here, so the marks and centres of N 2p may depend on it.", "The remaining notes are on the crystal's structure and ground state.", "Its volume ends 7% smaller than in the measured structure from which it began. The calculation leaves out thermal and zero-point expansion."]}, "run_times": {"this_property": ["Our DFT code, r²SCAN+rVV10 single point with density of states (62 atoms, 36 k-points, 378-point k-mesh for the density of states): 1.8 min on 16 vCPUs (AMD EPYC)."]}}